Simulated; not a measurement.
{"material": "amorphous Zn₅₅In₁₆Sn₁₅Si₁₄ oxide", "nominal_atomic_percent": {"In": 6.75, "O": 57.81, "Si": 5.91, "Sn": 6.33, "Zn": 23.21}, "how_its_cells_were_made": "The learned potential PET-MAD-S 1.6 cooled 6 melts of about 99 atoms (starting temperature 2400 to 3000 K) at 54 to 66 K/ps, with its pressure corrected to DFT's, to 45% of their starting temperature, and then to 300 K in a few ps. VASP, in r²SCAN+rVV10 without spin, then relaxed each glass's atoms and volume at 0 K. Springs kept the hot anions from pairing. So fast a quench leaves more disorder than a real glass has, and the composition may really crystallise or unmix.", "cell": "Number 6 of 6. One cell's values scatter about the glass's.", "atoms_in_the_cell": {"In": 6, "O": 58, "Si": 6, "Sn": 7, "Zn": 23}, "structure": {"method": "A learned potential's quench, last relaxed in r²SCAN+rVV10 by our DFT code.", "cubic_cell_side_angstrom": 10.668, "positions_angstrom": {"In": [[3.12, 2.19, 9.88], [7.2, 6.54, 4.68], [1.93, 5.61, 3.78], [7.27, 6.43, 0.68], [2.9, 7.96, 8.14], [8.35, 1.35, 3.45]], "O": [[3.0, 9.58, 4.31], [3.55, 1.8, 1.39], [4.82, 0.41, 6.45], [8.81, 1.83, 5.48], [3.59, 9.47, 1.22], [5.35, 0.11, 3.09], [10.63, 3.27, 7.51], [7.42, 10.31, 7.52], [3.29, 1.55, 4.29], [2.61, 1.34, 7.85], [0.92, 7.74, 4.39], [7.58, 10.08, 4.03], [8.71, 4.56, 4.37], [9.92, 0.46, 8.23], [6.58, 2.61, 4.41], [6.14, 5.01, 5.68], [4.6, 3.92, 2.87], [9.27, 8.67, 8.67], [10.25, 6.78, 6.37], [3.87, 3.45, 6.32], [5.12, 5.43, 8.35], [8.7, 2.58, 10.15], [10.13, 2.74, 3.09], [1.42, 0.44, 2.71], [2.39, 6.08, 7.21], [10.38, 6.23, 9.21], [5.78, 8.16, 3.97], [1.07, 1.41, 10.22], [8.94, 4.49, 1.54], [8.91, 7.7, 0.83], [7.5, 7.6, 6.56], [9.0, 7.53, 4.11], [7.36, 2.47, 1.81], [2.72, 6.67, 9.91], [5.23, 6.84, 0.63], [7.91, 10.58, 9.98], [2.08, 3.7, 2.61], [1.18, 1.37, 5.68], [4.55, 7.61, 6.7], [1.24, 4.16, 5.26], [6.91, 4.38, 10.65], [2.02, 9.53, 7.12], [0.03, 5.51, 2.95], [4.88, 8.8, 9.09], [3.79, 6.09, 4.6], [1.47, 8.91, 9.75], [9.39, 0.23, 2.01], [6.79, 2.82, 7.7], [5.09, 1.4, 9.27], [3.68, 4.0, 0.36], [2.9, 6.7, 2.22], [6.7, 5.82, 2.73], [7.38, 6.6, 9.17], [9.88, 9.43, 5.71], [6.67, 9.07, 1.64], [8.48, 4.86, 7.17], [2.36, 3.8, 8.74], [0.64, 8.41, 1.62]], "Si": [[8.63, 10.15, 8.59], [9.66, 4.28, 3.03], [8.03, 3.42, 0.68], [6.31, 9.5, 3.19], [10.2, 7.91, 5.2], [3.46, 3.4, 1.83]], "Sn": [[8.92, 6.78, 7.9], [7.62, 3.43, 5.94], [2.37, 7.95, 0.75], [2.9, 0.22, 5.94], [4.24, 5.51, 6.52], [3.45, 0.25, 2.69], [1.86, 3.05, 6.92]], "Zn": [[1.41, 5.45, 8.85], [0.28, 0.87, 1.19], [4.68, 2.79, 4.58], [6.89, 4.62, 8.64], [4.76, 6.27, 2.56], [9.95, 7.23, 2.4], [10.42, 7.95, 10.19], [8.41, 9.65, 1.01], [4.01, 8.05, 4.87], [7.01, 1.65, 9.46], [1.11, 9.33, 3.36], [6.53, 3.89, 2.9], [5.42, 10.32, 8.11], [10.32, 2.34, 9.13], [7.82, 9.46, 5.82], [5.99, 7.46, 8.05], [1.25, 10.57, 8.71], [5.25, 8.83, 0.32], [10.27, 4.75, 6.17], [4.31, 5.55, 10.11], [1.29, 2.32, 3.86], [10.13, 0.7, 6.26], [4.96, 2.17, 7.41]]}}, "density": {"method": "The volume that VASP's r²SCAN+rVV10 gave after the learned potential's quench.", "known_error": "It was 4% from the measured density (root mean square) in 45 oxide glasses and dense films.", "g_per_cm3": 5.64}, "thermal_conductivity": {"method": "Calculated by the harmonic theory of Allen and Feldman, in r²SCAN+rVV10 without spin, by our plane-wave PAW DFT code. That relaxed the cell's atoms again at its volume, to 0.003 eV/Å, and found its force constants by perturbation theory, at 500 eV and Γ. They were interpolated to 4×4×4 wavevectors, with the long-ranged forces of the Born charges. A mode's diffusivity sums its couplings to the others by the heat flux, and we gave that sum's delta function a Gaussian's standard deviation of 1.1 meV, which is four spacings of the lower half of the modes. The modes have Bose–Einstein statistics, and the structure is frozen at every temperature. Anharmonicity, the long free paths of sound waves, any electrons' heat and a film's interfaces are left out.", "known_error": "It usually reads low, and it failed its check on films. For about 55 bulk oxide glasses at room temperature, it gave a median 0.8 of the measured value, and 0.65 to 1.1 for eight in ten. About a quarter of those were measured as diffusivities, which we multiplied by our own heat capacities. For 19 oxide and nitride films the median was 0.8 too, but that range was 0.5 to 1.6, and it predicted the changes between one laboratory's films no better than assuming none. In–Zn and In–Ga–Zn oxides read 0.45 to 0.75, and no oxide of Hf or Zr could be checked. Other temperatures are nearly unchecked, and the cold values can be much lower still, as Si₃N₄'s was at 100 K.", "at_300_k_w_per_m_k": 0.767, "along_x_y_and_z_at_300_k_w_per_m_k": [0.749, 0.709, 0.843], "by_temperature_w_per_m_k": {"100 K": 0.441, "150 K": 0.575, "200 K": 0.664, "250 K": 0.725, "300 K": 0.767, "400 K": 0.819, "500 K": 0.847, "600 K": 0.864}}, "dielectric_response": {"method": "Perturbation theory in r²SCAN+rVV10 by our DFT code, on a shifted 2×2×2 mesh, with the ions' part from the harmonic modes at Γ. One soft mode can dominate that part in a cell.", "known_error": "These weren't themselves checked against measurements. In 356 oxide cells both constants were a median 2% above those of a method in VASP, whose static constant erred by about 25% against measured oxides. That one was 1.6 to 1.8 times too high for five of nine films with much La or Zr, and only 0.4 to 0.6 of the four highest measured constants, those of Nb₂O₅, SrTa₂O₆, LaLuO₃ and a bismuth borate.", "electronic_dielectric_constant": 3.85, "static_dielectric_constant": 11.6, "mean_born_charges_e": {"In": 3.33, "O": -2.0, "Si": 3.22, "Sn": 3.9, "Zn": 2.14}}, "run_times": ["r²SCAN+rVV10 relaxation, perturbation theory with a field and Allen–Feldman sums in our DFT code (100 atoms): 539 s on 16 vCPUs (AMD EPYC)."]}